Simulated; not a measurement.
{"formula": "Al4Cr2O9", "space_group": "P-3c1", "property": "phonon spectrum", "method": {"name": "harmonic phonons by finite displacements in r²SCAN+U", "program": "The DFT code for the forces and phonopy 4.13 for the interpolation, with our own scripts for the force constants and sums", "known_error": "In our tests of r²SCAN on magnetic insulators, mostly with a U, the highest optical frequency at Γ, without any longitudinal shift, was typically 1% from the measured one and at worst 35% (17 crystals), and the entropy, which lacks the spins' part, up to 22% too low (4)."}, "notes": ["The force constants are from frozen waves at 6 distinct wavevectors, on a superlattice that is at least 9 Å across.", "Its magnetic state has less symmetry than its space group, as has any distortion that comes with it, which can split modes, and where it makes two kinds of one named point, the softer is listed.", "The LO–TO splitting is from Born charges and ε∞ found by perturbation theory with PBEsol+U, on the crystal as relaxed in PBEsol+U, with a U of 2.8 eV on Cr, so the longitudinal modes and the highest frequency are less sure than the rest.", "On a superlattice under 10 Å across the displacements may be off by 5% or more, since it has few of the long waves on which they rest.", "The sums over the modes are given whether or not the crystal survives to each temperature, and leave out anharmonicity, thermal expansion and the spins' part.", "An instability between the calculated wavevectors could be missed, as could a weak one to a uniform strain.", "The Debye temperature is that of a Debye spectrum with the same mean frequency, and can lie far from the usual one, which rests on the sound waves.", "The dispersion's lines are in the reciprocal axes of the conventional cell, and run from Γ up to the wave that doubles the primitive cell. A point with * is interpolated, which is least sure for the lowest branches, and can make a real mode imaginary. At ζ = 0 the longitudinal modes have their shift for that direction. On a superlattice under 10 Å across, a low mode with * can be off by half or more, as one was in our test of HfVGe. The moments make some equivalent directions unlike. Each line is only one of those, and its indices don't say which.", "The remaining notes are on the crystal's structure and ground state.", "In our tests on oxides, the gap in r²SCAN with a U missed measured ones by 0.5 eV on average, and was about as often too wide as too narrow.", "r²SCAN+U can choose the wrong magnetic order, or give one to a crystal that really has none."], "structure": {"cell": {"a": 4.843, "c": 13.16}, "sites": [["Al", "4d", "1/3", "2/3", 0.019], ["Al", "4d", "1/3", "2/3", 0.3176], ["Cr", "4c", 0, 0, 0.1505], ["O", "6f", 0.3191, 0, 0.25], ["O", "12g", 0.0279, 0.3724, 0.9179]], "relaxed_in": "r²SCAN+U (U = 1 eV on Cr)", "starting_structure": "a calculated one from the Alexandria database"}, "values": {"has_imaginary_modes": false, "highest_frequency_cm-1": 820, "optical_frequencies_at_gamma_cm-1": [137, 137, 152, 152, 222, 246, 257, 257, 279, 279, 286, 294, 301, 307, 347, 347, 361, 366, 366, 380, 385, 385, 399, 400, 400, 401, 401, 412, 412, 424, 424, 432, 432, 440, 440, 440, 448, 449, 449, 449, 460, 460, 474, 474, 475, 478, 484, 484, 512, 524, 524, 530, 531, 538, 538, 541, 541, 549, 556, 556, 556, 557, 557, 558, 615, 615, 619, 625, 632, 633, 638, 638, 648, 659, 661, 661, 670, 681, 703, 703, 708, 708, 732, 764, 774, 793, 816], "frequencies_at_zone_boundary_cm-1": {"A": [74, 74, 74, 74, 124, 124, 209, 209, 209, 209, 282, 282, 299, 299, 318, 318, 318, 318, 337, 337, 378, 378, 378, 378, 395, 395, 406, 406, 407, 407, 412, 412, 412, 412, 436, 436, 436, 436, 455, 455, 456, 456, 457, 457, 473, 473, 478, 478, 479, 479, 498, 498, 528, 528, 528, 528, 538, 538, 538, 538, 555, 555, 557, 557, 557, 557, 621, 621, 621, 621, 621, 621, 652, 652, 652, 652, 654, 654, 675, 675, 706, 706, 706, 706, 744, 744, 785, 785, 818, 818], "M": [196, 198, 208, 215, 217, 230, 230, 239, 240, 250, 253, 273, 276, 276, 286, 298, 302, 317, 327, 331, 346, 349, 349, 365, 366, 376, 377, 378, 384, 387, 393, 402, 403, 404, 411, 412, 416, 419, 431, 448, 448, 452, 462, 465, 466, 477, 478, 479, 480, 487, 494, 504, 510, 512, 517, 524, 530, 531, 551, 559, 560, 562, 574, 580, 586, 588, 596, 600, 600, 608, 615, 618, 627, 642, 645, 647, 648, 661, 706, 707, 709, 709, 723, 728, 736, 761, 764, 771, 780, 800], "L": [196, 196, 213, 213, 219, 219, 234, 234, 250, 250, 265, 265, 275, 276, 282, 282, 320, 320, 331, 331, 344, 344, 359, 359, 370, 370, 372, 372, 385, 385, 393, 393, 407, 407, 412, 412, 426, 426, 432, 432, 452, 452, 463, 463, 472, 472, 479, 479, 486, 486, 494, 494, 512, 512, 524, 524, 531, 532, 552, 552, 558, 558, 582, 582, 587, 587, 595, 595, 608, 608, 612, 612, 634, 634, 648, 648, 655, 655, 702, 702, 713, 713, 724, 724, 747, 747, 774, 774, 787, 787]}, "dispersion_cm-1": {"(ζ, 0, 0)": {"ζ = 0": [0, 0, 0, 137, 137, 152, 152, 222, 246, 257, 257, 279, 279, 286, 294, 301, 307, 347, 347, 361, 366, 366, 380, 385, 385, 399, 400, 401, 401, 402, 412, 413, 424, 424, 432, 433, 440, 440, 440, 448, 449, 449, 460, 460, 463, 474, 475, 478, 484, 484, 484, 512, 524, 524, 531, 531, 538, 541, 541, 541, 549, 556, 556, 557, 557, 558, 608, 615, 619, 625, 632, 633, 638, 638, 648, 659, 661, 661, 670, 681, 703, 703, 708, 709, 732, 764, 774, 793, 815, 816], "ζ = 1/4*": [111, 115, 167, 178, 187, 187, 198, 247, 251, 260, 274, 276, 278, 286, 294, 304, 305, 309, 329, 340, 351, 359, 366, 367, 370, 374, 379, 385, 388, 399, 400, 405, 408, 411, 413, 425, 427, 431, 434, 450, 452, 459, 460, 462, 474, 477, 483, 485, 493, 496, 500, 504, 512, 514, 515, 523, 534, 536, 544, 548, 554, 562, 569, 574, 580, 589, 595, 597, 609, 619, 620, 632, 638, 641, 642, 648, 652, 665, 681, 692, 705, 708, 720, 727, 732, 754, 764, 788, 791, 812], "ζ = 1/2": [196, 198, 208, 215, 217, 230, 230, 239, 240, 250, 253, 273, 276, 276, 286, 298, 302, 317, 327, 331, 346, 349, 349, 365, 366, 376, 377, 378, 384, 387, 393, 402, 403, 404, 411, 412, 416, 419, 431, 448, 448, 452, 462, 465, 466, 477, 478, 479, 480, 487, 494, 504, 510, 512, 517, 524, 530, 531, 551, 559, 560, 562, 574, 580, 586, 588, 596, 600, 600, 608, 615, 618, 627, 642, 645, 647, 648, 661, 706, 707, 709, 709, 723, 728, 736, 761, 764, 771, 780, 800]}, "(ζ, ζ, 0)": {"ζ = 0": [0, 0, 0, 137, 137, 152, 152, 222, 246, 257, 257, 279, 279, 286, 294, 301, 307, 347, 347, 361, 366, 366, 380, 385, 385, 399, 400, 401, 401, 402, 412, 413, 424, 424, 432, 433, 440, 440, 440, 448, 449, 449, 460, 460, 463, 474, 475, 478, 484, 484, 484, 512, 524, 524, 531, 531, 538, 541, 541, 541, 549, 556, 556, 557, 557, 558, 608, 615, 619, 625, 632, 633, 638, 638, 648, 659, 661, 661, 670, 681, 703, 703, 708, 709, 732, 764, 774, 793, 815, 816], "ζ = 1/3*": [200, 217, 217, 220, 228, 229, 243, 246, 246, 249, 251, 252, 267, 268, 280, 285, 293, 295, 317, 319, 348, 348, 358, 359, 362, 375, 379, 379, 397, 398, 399, 410, 411, 414, 420, 422, 429, 433, 440, 440, 445, 445, 456, 460, 463, 472, 472, 473, 496, 497, 498, 507, 514, 514, 518, 518, 521, 525, 537, 538, 554, 567, 568, 579, 583, 583, 590, 601, 604, 604, 614, 614, 624, 630, 647, 647, 652, 652, 712, 712, 716, 719, 720, 733, 760, 761, 764, 773, 774, 780], "ζ = 1/2": [196, 198, 208, 215, 217, 230, 230, 239, 240, 250, 253, 273, 276, 276, 286, 298, 302, 317, 327, 331, 346, 349, 349, 365, 366, 376, 377, 378, 384, 387, 393, 402, 403, 404, 411, 412, 416, 419, 431, 448, 448, 452, 462, 465, 466, 477, 478, 479, 480, 487, 494, 504, 510, 512, 517, 524, 530, 531, 551, 559, 560, 562, 574, 580, 586, 588, 596, 600, 600, 608, 615, 618, 627, 642, 645, 647, 648, 661, 706, 707, 709, 709, 723, 728, 736, 761, 764, 771, 780, 800]}, "(0, 0, ζ)": {"ζ = 0": [0, 0, 0, 137, 137, 152, 152, 222, 246, 257, 257, 279, 279, 286, 294, 301, 307, 347, 347, 361, 366, 366, 380, 385, 385, 400, 400, 401, 401, 412, 412, 424, 424, 432, 432, 433, 440, 440, 440, 448, 449, 449, 460, 460, 474, 474, 475, 478, 479, 484, 484, 512, 524, 524, 531, 531, 538, 538, 541, 541, 550, 556, 556, 557, 557, 558, 615, 615, 619, 625, 632, 633, 638, 638, 648, 659, 661, 661, 670, 681, 703, 703, 708, 709, 732, 764, 765, 793, 801, 816], "ζ = 1/4*": [37, 37, 64, 110, 110, 178, 178, 180, 238, 238, 272, 285, 295, 296, 296, 303, 313, 337, 337, 355, 371, 371, 383, 383, 384, 402, 403, 404, 404, 411, 411, 414, 420, 420, 433, 433, 439, 439, 450, 451, 451, 453, 460, 460, 470, 475, 475, 476, 482, 482, 487, 508, 525, 525, 530, 530, 538, 538, 540, 540, 551, 556, 556, 557, 557, 558, 617, 617, 619, 624, 627, 627, 644, 644, 650, 657, 659, 659, 671, 679, 704, 704, 708, 708, 736, 754, 776, 790, 807, 819], "ζ = 1/2": [74, 74, 74, 74, 124, 124, 209, 209, 209, 209, 282, 282, 299, 299, 318, 318, 318, 318, 337, 337, 378, 378, 378, 378, 395, 395, 406, 406, 407, 407, 412, 412, 412, 412, 436, 436, 436, 436, 455, 455, 456, 456, 457, 457, 473, 473, 478, 478, 479, 479, 498, 498, 528, 528, 528, 528, 538, 538, 538, 538, 555, 555, 557, 557, 557, 557, 621, 621, 621, 621, 621, 621, 652, 652, 652, 652, 654, 654, 675, 675, 706, 706, 706, 706, 744, 744, 785, 785, 818, 818]}}, "density_of_states": {"bin_width_cm-1": 50, "percent_of_modes": [0, 0, 1, 3, 5, 8, 6, 10, 11, 11, 10, 9, 10, 3, 7, 5, 1]}, "mean_frequency_cm-1": 474, "mean_frequency_by_element_cm-1": {"Al": 423, "Cr": 339, "O": 528}, "debye_temperature_of_the_mean_frequency_K": 910, "widest_gap_cm-1": 0, "zero_point_energy_meV_per_atom": 88.2, "vibrational_free_energy_meV_per_atom": {"50 K": 88, "100 K": 88, "200 K": 85, "298 K": 76, "600 K": 18, "1000 K": -112}, "vibrational_entropy_J_per_K_mol_atoms": {"50 K": 0.1, "100 K": 1.1, "200 K": 5.7, "298 K": 11.2, "600 K": 25.0, "1000 K": 36.8}, "isochoric_heat_capacity_J_per_K_mol_atoms": {"50 K": 0.4, "100 K": 3.1, "200 K": 11.0, "298 K": 16.3, "600 K": 22.2, "1000 K": 23.9}, "isochoric_specific_heat_at_298_K_J_per_g_K": 0.688, "mean_on_site_force_constant_N_per_m": {"Al": 318, "Cr": 414, "O": 285}, "rms_displacement_along_one_axis_at_298_K_Å": {"Al": 0.054, "Cr": 0.048, "O": 0.058}, "rms_displacement_along_one_axis_at_0_K_Å": {"Al": 0.041, "Cr": 0.034, "O": 0.048}, "rms_displacement_by_axis_at_298_K_Å": {"Al": {"c": 0.055, "perpendicular to c": 0.054}, "Cr": {"c": 0.05, "perpendicular to c": 0.048}, "O": {"c": 0.06, "perpendicular to c": 0.057}}}, "ground_state": {"method": "r²SCAN+U", "program": "dft", "energy_above_hull_meV_per_atom": 16, "magnetic_order": "antiferromagnetic"}, "notes_on_the_results": {"notes": ["The optical frequencies at Γ are without the shift of the longitudinal modes, which takes none above the highest.", "The zone's boundary is listed only where a wave doubles the cell. The softest mode there has 39% of its kinetic energy on O, 31% on Al and 30% on Cr, and moves the atoms mostly perpendicular to c.", "The spectrum has no gap wider than 6 cm⁻¹.", "The forces are those of its calculated antiferromagnetic order at 0 K."]}, "run_times": {"this_property": ["r²SCAN+U single point, 208 runs (spin-polarised): from 23 s (60 atoms, 32 k-points) to 1.7 min (120 atoms, 16 k-points) on 16 vCPUs, summing to 3.0 h.", "PBEsol+U single point, 2 runs (60 atoms, spin-polarised): 13 s (24 k-points) and 22 s (72 k-points) on 16 vCPUs (AMD EPYC).", "PBEsol+U relaxation (60 atoms, 24 k-points, spin-polarised, 5 steps): 17 s on 16 vCPUs (AMD EPYC).", "PBEsol+U single point with band energies, 2 runs (60 atoms, 72 k-points, spin-polarised): 50 s (bands at 49 k-points) and 59 s (bands at 74 k-points) on 16 vCPUs (AMD EPYC).", "PBEsol+U DFPT permittivity and Born charges with their ground state (60 atoms, 24 k-points, further k-points of its own for the field's response, spin-polarised): 67 s on 16 vCPUs (AMD EPYC).", "phonopy, phonon spectrum and thermal properties from given force constants (30 atoms): 29 s on 4 vCPUs (Intel Xeon).", "phonopy, phonon density of states from given force constants (30 atoms): 10 s on 4 vCPUs (Intel Xeon).", "phonopy, phonon dispersion from given force constants (30 atoms): 2 s on 4 vCPUs (Intel Xeon).", "Together these used 49 vCPU-hours."]}}